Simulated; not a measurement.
{"material": "amorphous Si₀.₈Sn₀.₂O₁.₇₁N₀.₁₉ on GaN", "family": "amorphous insulators on GaN and silicon carbide", "design": {"channel": "GaN", "host": "Si", "guest": "Sn", "share": 0.2, "nitrogen": 0.1}, "what": "one periodic stack of amorphous Si₀.₈Sn₀.₂O₁.₇₁N₀.₁₉ and GaN(0001), with two interfaces", "formula": "Ga120Sn8H18N128O77Si32", "method": "Quenched from the melt with the learned potential PET-MAD, and partly relaxed in r²SCAN with the channel's inner planes held. The barriers use this stack's line-up, HSE06 edges for the channel, and dielectric-dependent PBE0 edges for the vibrating glass. The channel is two mirrored halves, whose backs are capped with hydrogen and face each other across a gap.", "check_against_measurements": {"summary": "Barriers for holes were compared with 18 photoemission values from three groups, mostly of simple oxides on GaN. A change of insulator within one group's values was 0.63 eV off, against 1.03 eV for predicting no change, but among the metal oxides alone it was hardly better than predicting no change. Barriers for electrons failed the same check (1.6 eV off, no better than no change), and oxynitrides, the interface's own dipole and the other properties are unchecked.", "properties": {"barrier for holes": {"bar": "missed, with an error in a change of 0.63 eV, where 0.5 was allowed and predicting no change gives 1.03", "least_change_taken_as_resolved": "0.65 eV"}}, "failed": {"barrier for electrons": "an error in a change of 1.63 eV, against a bar of 0.50 and 1.60 for predicting no change"}}, "known_limit": "Against 12 measured cases on GaN and SiC, ten of this method's conduction edges were within about 0.8 eV, as often high as low. MgO's was about 3 eV too low, and that of an oxide of Al and Ti 1.5 eV too high. So a change in the barrier for electrons between insulators was no better than predicting none.", "caveats": ["By our own rule, a cell is partly crystallised if its cations' strongest Bragg peak is over half a perfect crystal's. Glassy ones have 0.15 to 0.4 of it, and some lie between.", "The hybrid's gaps of these glasses can miss those of real films by about 2 eV either way. Silica's is 9.9 eV against a measured 8.9 (Afanas'ev and Stesmans, 2000), and MgO's barriers on GaN are 2.3 eV for holes and 0.1 for electrons, against a measured 1.2 and 2.8 (Supardan and colleagues, 2019)."], "against_photoemission": "This very pair wasn't compared. In the check's SiO₂ on GaN, the barrier for holes is within 0.1 eV of the median of 2 series of measurements (whose values span 1.2 eV). Nitrogen moves the valence edge, and this design may miss by another amount.", "quench_ps": 13.8, "partly_crystallised": false, "strongest_bragg_peak_of_the_cations": 0.211, "barriers_ev": {"electrons": 2.085, "holes": 1.37}, "r2scan_gap_at_one_k_point_ev": 1.339, "largest_force_left_ev_angstrom": 0.131, "structure_from_learned_potential": {"lattice_angstrom": [[9.567, 5.524, 0.0], [-9.567, 5.524, 0.0], [0.0, 0.0, 46.101]], "sites_fractional": [["Ga", 0.0011, 0.5096, 0.6067], ["Ga", 0.1744, 0.8434, 0.6097], ["Ga", 0.0019, 0.0077, 0.6081], ["Ga", 0.1681, 0.3383, 0.6081], ["Ga", 0.323, 0.6638, 0.6113], ["Ga", 0.3335, 0.1699, 0.6099], ["Ga", 0.5003, 0.5077, 0.6098], ["Ga", 0.6729, 0.8421, 0.6114], ["Ga", 0.5036, 0.0078, 0.6091], ["Ga", 0.6698, 0.3372, 0.6077], ["Ga", 0.8333, 0.6723, 0.6083], ["Ga", 0.8336, 0.1731, 0.6085], ["N", 0.1672, 0.6749, 0.5942], ["N", 0.3382, 0.0085, 0.5945], ["N", 0.1672, 0.1718, 0.5946], ["N", 0.3325, 0.5033, 0.5942], ["N", 0.4979, 0.8329, 0.5981], ["N", 0.4999, 0.3383, 0.5963], ["N", 0.6668, 0.6736, 0.5956], ["N", 0.8364, 0.006, 0.594], ["N", 0.6707, 0.1724, 0.5933], ["N", 0.8352, 0.5071, 0.593], ["N", 0.0043, 0.8416, 0.5964], ["N", 0.0033, 0.3418, 0.5955], ["Ga", 0.1676, 0.6681, 0.5524], ["Ga", 0.3343, 0.0013, 0.5526], ["Ga", 0.1669, 0.1673, 0.5523], ["Ga", 0.3334, 0.5008, 0.5525], ["Ga", 0.4997, 0.8327, 0.5541], ["Ga", 0.4997, 0.334, 0.5532], ["Ga", 0.6663, 0.6678, 0.553], ["Ga", 0.8333, 0.0003, 0.5523], ["Ga", 0.6673, 0.1673, 0.5519], ["Ga", 0.8334, 0.5007, 0.5517], ["Ga", 0.001, 0.8343, 0.553], ["Ga", 0.0004, 0.3341, 0.5525], ["N", 0.0, 0.5, 0.5384], ["N", 0.1667, 0.8333, 0.5384], ["N", 0.0, 0.0, 0.5384], ["N", 0.1667, 0.3333, 0.5384], ["N", 0.3333, 0.6667, 0.5384], ["N", 0.3333, 0.1667, 0.5384], ["N", 0.5, 0.5, 0.5384], ["N", 0.6667, 0.8333, 0.5384], ["N", 0.5, 0.0, 0.5384], ["N", 0.6667, 0.3333, 0.5384], ["N", 0.8333, 0.6667, 0.5384], ["N", 0.8333, 0.1667, 0.5384], ["Ga", 0.0, 0.5, 0.4959], ["Ga", 0.1667, 0.8333, 0.4959], ["Ga", 0.0, 0.0, 0.4959], ["Ga", 0.1667, 0.3333, 0.4959], ["Ga", 0.3333, 0.6667, 0.4959], ["Ga", 0.3333, 0.1667, 0.4959], ["Ga", 0.5, 0.5, 0.4959], ["Ga", 0.6667, 0.8333, 0.4959], ["Ga", 0.5, 0.0, 0.4959], ["Ga", 0.6667, 0.3333, 0.4959], ["Ga", 0.8333, 0.6667, 0.4959], ["Ga", 0.8333, 0.1667, 0.4959], ["N", 0.1667, 0.6667, 0.4821], ["N", 0.3333, 1.0, 0.4821], ["N", 0.1667, 0.1667, 0.4821], ["N", 0.3333, 0.5, 0.4821], ["N", 0.5, 0.8333, 0.4821], ["N", 0.5, 0.3333, 0.4821], ["N", 0.6667, 0.6667, 0.4821], ["N", 0.8333, 1.0, 0.4821], ["N", 0.6667, 0.1667, 0.4821], ["N", 0.8333, 0.5, 0.4821], ["N", 0.0, 0.8333, 0.4821], ["N", 1.0, 0.3333, 0.4821], ["Ga", 0.1667, 0.6667, 0.4396], ["Ga", 0.3333, 1.0, 0.4396], ["Ga", 0.1667, 0.1667, 0.4396], ["Ga", 0.3333, 0.5, 0.4396], ["Ga", 0.5, 0.8333, 0.4396], ["Ga", 0.5, 0.3333, 0.4396], ["Ga", 0.6667, 0.6667, 0.4396], ["Ga", 0.8333, 1.0, 0.4396], ["Ga", 0.6667, 0.1667, 0.4396], ["Ga", 0.8333, 0.5, 0.4396], ["Ga", 0.0, 0.8333, 0.4396], ["Ga", 1.0, 0.3333, 0.4396], ["N", 0.0, 0.5, 0.4257], ["N", 0.1667, 0.8333, 0.4257], ["N", 0.0, 0.0, 0.4257], ["N", 0.1667, 0.3333, 0.4257], ["N", 0.3333, 0.6667, 0.4257], ["N", 0.3333, 0.1667, 0.4257], ["N", 0.5, 0.5, 0.4257], ["N", 0.6667, 0.8333, 0.4257], ["N", 0.5, 0.0, 0.4257], ["N", 0.6667, 0.3333, 0.4257], ["N", 0.8333, 0.6667, 0.4257], ["N", 0.8333, 0.1667, 0.4257], ["Ga", 0.0, 0.5, 0.3833], ["Ga", 0.1667, 0.8333, 0.3833], ["Ga", 0.0, 0.0, 0.3833], ["Ga", 0.1667, 0.3333, 0.3833], ["Ga", 0.3333, 0.6667, 0.3833], ["Ga", 0.3333, 0.1667, 0.3833], ["Ga", 0.5, 0.5, 0.3833], ["Ga", 0.6667, 0.8333, 0.3833], ["Ga", 0.5, 0.0, 0.3833], ["Ga", 0.6667, 0.3333, 0.3833], ["Ga", 0.8333, 0.6667, 0.3833], ["Ga", 0.8333, 0.1667, 0.3833], ["N", 0.1667, 0.6667, 0.3694], ["N", 0.3333, 1.0, 0.3694], ["N", 0.1667, 0.1667, 0.3694], ["N", 0.3333, 0.5, 0.3694], ["N", 0.5, 0.8333, 0.3694], ["N", 0.5, 0.3333, 0.3694], ["N", 0.6667, 0.6667, 0.3694], ["N", 0.8333, 1.0, 0.3694], ["N", 0.6667, 0.1667, 0.3694], ["N", 0.8333, 0.5, 0.3694], ["N", 0.0, 0.8333, 0.3694], ["N", 1.0, 0.3333, 0.3694], ["H", 0.3333, 1.0, 0.3473], ["H", 0.1667, 0.1667, 0.3473], ["H", 0.3333, 0.5, 0.3473], ["H", 0.5, 0.8333, 0.3473], ["H", 0.6667, 0.6667, 0.3473], ["H", 0.6667, 0.1667, 0.3473], ["H", 0.8333, 0.5, 0.3473], ["H", 0.0, 0.8333, 0.3473], ["H", 1.0, 0.3333, 0.3473], ["Ga", 0.9993, 0.4994, 0.0003], ["Ga", 0.1703, 0.8338, 0.9993], ["Ga", 0.003, 0.0026, 0.9981], ["Ga", 0.1699, 0.3326, 0.0011], ["Ga", 0.3311, 0.6644, 0.0019], ["Ga", 0.3384, 0.1719, 1.0], ["Ga", 0.4984, 0.5014, 0.0009], ["Ga", 0.6717, 0.8351, 0.0018], ["Ga", 0.5071, 0.0027, 0.9982], ["Ga", 0.6674, 0.3263, 0.0017], ["Ga", 0.8288, 0.6622, 0.0038], ["Ga", 0.8387, 0.1652, 0.9988], ["N", 0.1656, 0.6652, 0.0144], ["N", 0.3376, 0.0019, 0.0123], ["N", 0.1701, 0.1668, 0.0143], ["N", 0.3324, 0.5005, 0.0154], ["N", 0.4994, 0.8318, 0.0126], ["N", 0.507, 0.3385, 0.0146], ["N", 0.6655, 0.6659, 0.0163], ["N", 0.8385, 0.0016, 0.0144], ["N", 0.6715, 0.1642, 0.0149], ["N", 0.8338, 0.4963, 0.0144], ["N", 0.0009, 0.8323, 0.0122], ["N", 0.0026, 0.3349, 0.0132], ["Ga", 0.1662, 0.6663, 0.0566], ["Ga", 0.3346, 0.0007, 0.0554], ["Ga", 0.1672, 0.1665, 0.0562], ["Ga", 0.3333, 0.4998, 0.0571], ["Ga", 0.5001, 0.8337, 0.056], ["Ga", 0.5011, 0.3344, 0.0566], ["Ga", 0.6657, 0.6662, 0.0575], ["Ga", 0.8348, 0.001, 0.0563], ["Ga", 0.6676, 0.1659, 0.0565], ["Ga", 0.8334, 0.4988, 0.0569], ["Ga", 0.0009, 0.8345, 0.0557], ["Ga", 0.0, 0.3332, 0.0559], ["N", 0.0, 0.5, 0.0702], ["N", 0.1667, 0.8333, 0.0702], ["N", 0.0, 0.0, 0.0702], ["N", 0.1667, 0.3333, 0.0702], ["N", 0.3333, 0.6667, 0.0702], ["N", 0.3333, 0.1667, 0.0702], ["N", 0.5, 0.5, 0.0702], ["N", 0.6667, 0.8333, 0.0702], ["N", 0.5, 0.0, 0.0702], ["N", 0.6667, 0.3333, 0.0702], ["N", 0.8333, 0.6667, 0.0702], ["N", 0.8333, 0.1667, 0.0702], ["Ga", 0.0, 0.5, 0.1127], ["Ga", 0.1667, 0.8333, 0.1127], ["Ga", 0.0, 0.0, 0.1127], ["Ga", 0.1667, 0.3333, 0.1127], ["Ga", 0.3333, 0.6667, 0.1127], ["Ga", 0.3333, 0.1667, 0.1127], ["Ga", 0.5, 0.5, 0.1127], ["Ga", 0.6667, 0.8333, 0.1127], ["Ga", 0.5, 0.0, 0.1127], ["Ga", 0.6667, 0.3333, 0.1127], ["Ga", 0.8333, 0.6667, 0.1127], ["Ga", 0.8333, 0.1667, 0.1127], ["N", 0.1667, 0.6667, 0.1266], ["N", 0.3333, 1.0, 0.1266], ["N", 0.1667, 0.1667, 0.1266], ["N", 0.3333, 0.5, 0.1266], ["N", 0.5, 0.8333, 0.1266], ["N", 0.5, 0.3333, 0.1266], ["N", 0.6667, 0.6667, 0.1266], ["N", 0.8333, 1.0, 0.1266], ["N", 0.6667, 0.1667, 0.1266], ["N", 0.8333, 0.5, 0.1266], ["N", 0.0, 0.8333, 0.1266], ["N", 1.0, 0.3333, 0.1266], ["Ga", 0.1667, 0.6667, 0.169], ["Ga", 0.3333, 1.0, 0.169], ["Ga", 0.1667, 0.1667, 0.169], ["Ga", 0.3333, 0.5, 0.169], ["Ga", 0.5, 0.8333, 0.169], ["Ga", 0.5, 0.3333, 0.169], ["Ga", 0.6667, 0.6667, 0.169], ["Ga", 0.8333, 1.0, 0.169], ["Ga", 0.6667, 0.1667, 0.169], ["Ga", 0.8333, 0.5, 0.169], ["Ga", 0.0, 0.8333, 0.169], ["Ga", 1.0, 0.3333, 0.169], ["N", 0.0, 0.5, 0.1829], ["N", 0.1667, 0.8333, 0.1829], ["N", 0.0, 0.0, 0.1829], ["N", 0.1667, 0.3333, 0.1829], ["N", 0.3333, 0.6667, 0.1829], ["N", 0.3333, 0.1667, 0.1829], ["N", 0.5, 0.5, 0.1829], ["N", 0.6667, 0.8333, 0.1829], ["N", 0.5, 0.0, 0.1829], ["N", 0.6667, 0.3333, 0.1829], ["N", 0.8333, 0.6667, 0.1829], ["N", 0.8333, 0.1667, 0.1829], ["Ga", 0.0, 0.5, 0.2253], ["Ga", 0.1667, 0.8333, 0.2253], ["Ga", 0.0, 0.0, 0.2253], ["Ga", 0.1667, 0.3333, 0.2253], ["Ga", 0.3333, 0.6667, 0.2253], ["Ga", 0.3333, 0.1667, 0.2253], ["Ga", 0.5, 0.5, 0.2253], ["Ga", 0.6667, 0.8333, 0.2253], ["Ga", 0.5, 0.0, 0.2253], ["Ga", 0.6667, 0.3333, 0.2253], ["Ga", 0.8333, 0.6667, 0.2253], ["Ga", 0.8333, 0.1667, 0.2253], ["N", 0.1667, 0.6667, 0.2392], ["N", 0.3333, 1.0, 0.2392], ["N", 0.1667, 0.1667, 0.2392], ["N", 0.3333, 0.5, 0.2392], ["N", 0.5, 0.8333, 0.2392], ["N", 0.5, 0.3333, 0.2392], ["N", 0.6667, 0.6667, 0.2392], ["N", 0.8333, 1.0, 0.2392], ["N", 0.6667, 0.1667, 0.2392], ["N", 0.8333, 0.5, 0.2392], ["N", 0.0, 0.8333, 0.2392], ["N", 1.0, 0.3333, 0.2392], ["H", 0.3333, 1.0, 0.2614], ["H", 0.1667, 0.1667, 0.2614], ["H", 0.3333, 0.5, 0.2614], ["H", 0.5, 0.8333, 0.2614], ["H", 0.6667, 0.6667, 0.2614], ["H", 0.6667, 0.1667, 0.2614], ["H", 0.8333, 0.5, 0.2614], ["H", 0.0, 0.8333, 0.2614], ["H", 1.0, 0.3333, 0.2614], ["O", 0.4105, 0.9358, 0.6915], ["O", 0.7359, 0.8874, 0.6491], ["N", 0.699, 0.1581, 0.9062], ["O", 0.4592, 0.9062, 0.8947], ["O", 0.1468, 0.9359, 0.7728], ["Sn", 0.6523, 0.2885, 0.8817], ["O", 0.2566, 0.6813, 0.8589], ["Si", 0.384, 0.997, 0.8934], ["O", 0.4785, 0.3991, 0.7134], ["O", 0.8551, 0.0467, 0.6968], ["O", 0.018, 0.6738, 0.7926], ["O", 0.0816, 0.2698, 0.904], ["Si", 0.6025, 0.8645, 0.755], ["Si", 0.4075, 0.2171, 0.9301], ["N", 0.8481, 0.169, 0.9578], ["O", 0.3808, 0.0609, 0.925], ["O", 0.9516, 0.2702, 0.845], ["Si", 0.8548, 0.0347, 0.6619], ["O", 0.7371, 0.1508, 0.8073], ["O", 0.1838, 0.1919, 0.7009], ["O", 0.1661, 0.5063, 0.7456], ["O", 0.778, 0.6178, 0.8384], ["Si", 0.1212, 0.5713, 0.6712], ["O", 0.7139, 0.8196, 0.964], ["O", 0.6849, 0.1395, 0.6965], ["O", 0.6178, 0.878, 0.7912], ["N", 0.4397, 0.1338, 0.8691], ["O", 0.5639, 0.3401, 0.9183], ["O", 0.3743, 0.1534, 0.7394], ["O", 0.8231, 0.4673, 0.8976], ["Si", 0.0197, 0.8225, 0.7916], ["Si", 0.1769, 0.1704, 0.6653], ["Si", 0.6976, 0.4625, 0.8239], ["O", 0.6803, 0.7845, 0.7443], ["Si", 0.3195, 0.6164, 0.7608], ["O", 0.2797, 0.3769, 0.8093], ["O", 0.499, 0.2016, 0.6877], ["Si", 0.0131, 0.4284, 0.7288], ["O", 0.0771, 0.1066, 0.8608], ["O", 0.9559, 0.9206, 0.7318], ["Sn", 0.2625, 0.1218, 0.8528], ["O", 0.2224, 0.8925, 0.8816], ["Si", 0.1621, 0.722, 0.8779], ["O", 0.3924, 0.2369, 0.9636], ["Si", 0.927, 0.7371, 0.8505], ["O", 0.326, 0.4889, 0.9126], ["Si", 0.2469, 0.8653, 0.6817], ["O", 0.5301, 0.4092, 0.8288], ["O", 0.1895, 0.2203, 0.7596], ["Sn", 0.3917, 0.7281, 0.8279], ["Si", 0.4986, 0.2664, 0.7187], ["O", 0.8288, 0.6519, 0.6475], ["Si", 0.6545, 0.6668, 0.9508], ["O", 0.0156, 0.0504, 0.653], ["Si", 0.7895, 0.1198, 0.7172], ["O", 0.0411, 0.0327, 0.9595], ["O", 0.4707, 0.5272, 0.6484], ["Si", 0.7863, 0.4934, 0.7265], ["O", 0.3123, 0.5001, 0.6968], ["O", 0.2874, 0.2272, 0.9112], ["O", 0.9444, 0.4127, 0.8005], ["O", 0.6529, 0.3419, 0.7342], ["Si", 0.4035, 0.4436, 0.8331], ["O", 0.0137, 0.6659, 0.8627], ["O", 0.867, 0.1717, 0.647], ["O", 0.1897, 0.8068, 0.9607], ["Si", 0.1519, 0.6628, 0.9455], ["Si", 0.7681, 0.8072, 0.8952], ["N", 0.4874, 0.5566, 0.9613], ["Si", 0.9123, 0.5169, 0.7814], ["O", 0.0302, 0.1448, 0.8068], ["O", 0.1676, 0.7022, 0.6926], ["O", 0.7175, 0.6776, 0.9187], ["O", 0.5355, 0.9253, 0.8379], ["O", 0.9872, 0.5364, 0.6485], ["Si", 0.6972, 0.1514, 0.944], ["O", 0.2871, 0.1433, 0.6487], ["O", 0.4657, 0.6064, 0.8373], ["Sn", 0.1652, 0.0295, 0.7337], ["O", 0.3911, 0.5206, 0.7595], ["Si", 0.8458, 0.2978, 0.8242], ["O", 0.8267, 0.5047, 0.6931], ["O", 0.2014, 0.3599, 0.9617], ["O", 0.7514, 0.4756, 0.7909], ["O", 0.3187, 0.354, 0.8638], ["Sn", 0.9727, 0.1251, 0.9337], ["Si", 0.8273, 0.7872, 0.7465], ["Sn", 0.3065, 0.3771, 0.7283], ["O", 0.9182, 0.2581, 0.7327], ["O", 0.026, 0.859, 0.8271], ["O", 0.8284, 0.9669, 0.9089], ["O", 0.0434, 0.4421, 0.6942], ["Si", 0.3251, 0.5028, 0.9475], ["O", 0.6886, 0.0222, 0.7435], ["Si", 0.8256, 0.5138, 0.6587], ["O", 0.2837, 0.6516, 0.7931], ["Sn", 0.7849, 0.4772, 0.937], ["O", 0.275, 0.6225, 0.9579], ["N", 0.2505, 0.5833, 0.6488], ["Sn", 0.6585, 0.9785, 0.8812], ["Si", 0.5383, 0.0839, 0.6792], ["O", 0.1722, 0.9388, 0.6978], ["O", 0.5632, 0.0267, 0.9604], ["O", 0.7477, 0.5927, 0.9655], ["Si", 0.1917, 0.2195, 0.7951], ["O", 0.7061, 0.3019, 0.9609], ["N", 0.9224, 0.4971, 0.7453], ["Si", 0.6816, 0.9917, 0.8174], ["O", 0.8676, 0.7937, 0.7812], ["O", 0.2012, 0.3235, 0.6512], ["Si", 0.9674, 0.1288, 0.8398], ["O", 0.7844, 0.6326, 0.7352], ["O", 0.147, 0.6599, 0.9109], ["Si", 0.2461, 0.3361, 0.8968], ["O", 0.2711, 0.1456, 0.811], ["O", 0.553, 0.0636, 0.6458], ["O", 0.2234, 0.8521, 0.6472], ["N", 0.7407, 0.351, 0.8416], ["O", 0.4353, 0.7725, 0.7486], ["O", 0.6226, 0.7834, 0.8827], ["N", 0.7945, 0.9997, 0.844], ["Si", 0.3243, 0.4919, 0.6624], ["O", 0.8933, 0.8084, 0.8776], ["O", 0.9943, 0.5401, 0.9585], ["O", 0.7102, 0.3679, 0.6459]]}, "structure_after_r2scan": {"lattice_angstrom": [[9.567, 5.524, 0.0], [-9.567, 5.524, 0.0], [0.0, 0.0, 46.101]], "sites_fractional": [["Ga", 0.9988, 0.5053, 0.6066], ["Ga", 0.1723, 0.8388, 0.6094], ["Ga", 0.9995, 0.0036, 0.6077], ["Ga", 0.1662, 0.3343, 0.6079], ["Ga", 0.32, 0.6585, 0.6113], ["Ga", 0.3306, 0.1655, 0.6096], ["Ga", 0.4977, 0.5031, 0.6096], ["Ga", 0.6697, 0.8374, 0.6104], ["Ga", 0.5011, 0.0035, 0.6087], ["Ga", 0.6673, 0.333, 0.6073], ["Ga", 0.8312, 0.668, 0.6083], ["Ga", 0.8313, 0.1685, 0.6083], ["N", 0.165, 0.6704, 0.5942], ["N", 0.3357, 0.0045, 0.5943], ["N", 0.1649, 0.1682, 0.5944], ["N", 0.3305, 0.4996, 0.5941], ["N", 0.4951, 0.8288, 0.5977], ["N", 0.4975, 0.3343, 0.5962], ["N", 0.6647, 0.669, 0.5954], ["N", 0.8344, 0.0023, 0.5937], ["N", 0.6686, 0.1685, 0.5933], ["N", 0.8335, 0.5034, 0.5929], ["N", 0.0022, 0.8374, 0.5964], ["N", 0.001, 0.3376, 0.5955], ["Ga", 0.1673, 0.6675, 0.5524], ["Ga", 0.334, 0.0009, 0.5525], ["Ga", 0.1667, 0.1669, 0.5522], ["Ga", 0.3332, 0.5004, 0.5525], ["Ga", 0.499, 0.8321, 0.554], ["Ga", 0.4993, 0.3335, 0.5532], ["Ga", 0.6661, 0.6671, 0.553], ["Ga", 0.8332, 0.0, 0.5521], ["Ga", 0.6671, 0.1669, 0.5519], ["Ga", 0.8333, 0.5004, 0.5516], ["Ga", 0.0007, 0.8338, 0.553], ["Ga", 0.0001, 0.3337, 0.5526], ["N", 0.0, 0.5, 0.5384], ["N", 0.1667, 0.8333, 0.5384], ["N", 0.0, 0.0, 0.5384], ["N", 0.1667, 0.3333, 0.5384], ["N", 0.3333, 0.6667, 0.5384], ["N", 0.3333, 0.1667, 0.5384], ["N", 0.5, 0.5, 0.5384], ["N", 0.6667, 0.8333, 0.5384], ["N", 0.5, 0.0, 0.5384], ["N", 0.6667, 0.3333, 0.5384], ["N", 0.8333, 0.6667, 0.5384], ["N", 0.8333, 0.1667, 0.5384], ["Ga", 0.0, 0.5, 0.4959], ["Ga", 0.1667, 0.8333, 0.4959], ["Ga", 0.0, 0.0, 0.4959], ["Ga", 0.1667, 0.3333, 0.4959], ["Ga", 0.3333, 0.6667, 0.4959], ["Ga", 0.3333, 0.1667, 0.4959], ["Ga", 0.5, 0.5, 0.4959], ["Ga", 0.6667, 0.8333, 0.4959], ["Ga", 0.5, 0.0, 0.4959], ["Ga", 0.6667, 0.3333, 0.4959], ["Ga", 0.8333, 0.6667, 0.4959], ["Ga", 0.8333, 0.1667, 0.4959], ["N", 0.1667, 0.6667, 0.4821], ["N", 0.3333, 1.0, 0.4821], ["N", 0.1667, 0.1667, 0.4821], ["N", 0.3333, 0.5, 0.4821], ["N", 0.5, 0.8333, 0.4821], ["N", 0.5, 0.3333, 0.4821], ["N", 0.6667, 0.6667, 0.4821], ["N", 0.8333, 1.0, 0.4821], ["N", 0.6667, 0.1667, 0.4821], ["N", 0.8333, 0.5, 0.4821], ["N", 0.0, 0.8333, 0.4821], ["N", 1.0, 0.3333, 0.4821], ["Ga", 0.1667, 0.6667, 0.4396], ["Ga", 0.3333, 1.0, 0.4396], ["Ga", 0.1667, 0.1667, 0.4396], ["Ga", 0.3333, 0.5, 0.4396], ["Ga", 0.5, 0.8333, 0.4396], ["Ga", 0.5, 0.3333, 0.4396], ["Ga", 0.6667, 0.6667, 0.4396], ["Ga", 0.8333, 1.0, 0.4396], ["Ga", 0.6667, 0.1667, 0.4396], ["Ga", 0.8333, 0.5, 0.4396], ["Ga", 0.0, 0.8333, 0.4396], ["Ga", 1.0, 0.3333, 0.4396], ["N", 0.0, 0.5, 0.4257], ["N", 0.1667, 0.8333, 0.4257], ["N", 0.0, 0.0, 0.4257], ["N", 0.1667, 0.3333, 0.4257], ["N", 0.3333, 0.6667, 0.4257], ["N", 0.3333, 0.1667, 0.4257], ["N", 0.5, 0.5, 0.4257], ["N", 0.6667, 0.8333, 0.4257], ["N", 0.5, 0.0, 0.4257], ["N", 0.6667, 0.3333, 0.4257], ["N", 0.8333, 0.6667, 0.4257], ["N", 0.8333, 0.1667, 0.4257], ["Ga", 0.0, 0.5, 0.3833], ["Ga", 0.1667, 0.8333, 0.3833], ["Ga", 0.0, 0.0, 0.3833], ["Ga", 0.1667, 0.3333, 0.3833], ["Ga", 0.3333, 0.6667, 0.3833], ["Ga", 0.3333, 0.1667, 0.3833], ["Ga", 0.5, 0.5, 0.3833], ["Ga", 0.6667, 0.8333, 0.3833], ["Ga", 0.5, 0.0, 0.3833], ["Ga", 0.6667, 0.3333, 0.3833], ["Ga", 0.8333, 0.6667, 0.3833], ["Ga", 0.8333, 0.1667, 0.3833], ["N", 0.1667, 0.6667, 0.3694], ["N", 0.3333, 1.0, 0.3694], ["N", 0.1667, 0.1667, 0.3694], ["N", 0.3333, 0.5, 0.3694], ["N", 0.5, 0.8333, 0.3694], ["N", 0.5, 0.3333, 0.3694], ["N", 0.6667, 0.6667, 0.3694], ["N", 0.8333, 1.0, 0.3694], ["N", 0.6667, 0.1667, 0.3694], ["N", 0.8333, 0.5, 0.3694], ["N", 0.0, 0.8333, 0.3694], ["N", 1.0, 0.3333, 0.3694], ["H", 0.3333, 1.0, 0.3473], ["H", 0.1667, 0.1667, 0.3473], ["H", 0.3333, 0.5, 0.3473], ["H", 0.5, 0.8333, 0.3473], ["H", 0.6667, 0.6667, 0.3473], ["H", 0.6667, 0.1667, 0.3473], ["H", 0.8333, 0.5, 0.3473], ["H", 0.0, 0.8333, 0.3473], ["H", 1.0, 0.3333, 0.3473], ["Ga", 0.9983, 0.4981, 0.0002], ["Ga", 0.1693, 0.8322, 0.9987], ["Ga", 0.0022, 0.0015, 0.9978], ["Ga", 0.1689, 0.3314, 0.0007], ["Ga", 0.3305, 0.6631, 0.0015], ["Ga", 0.3368, 0.17, 0.9998], ["Ga", 0.4972, 0.5001, 0.0004], ["Ga", 0.6715, 0.8339, 0.001], ["Ga", 0.5056, 0.0011, 0.998], ["Ga", 0.6656, 0.3243, 0.0012], ["Ga", 0.8277, 0.6604, 0.0034], ["Ga", 0.8369, 0.164, 0.9981], ["N", 0.1652, 0.664, 0.0142], ["N", 0.3364, 0.0, 0.0121], ["N", 0.1691, 0.1657, 0.0141], ["N", 0.3319, 0.4994, 0.0152], ["N", 0.4992, 0.8306, 0.0123], ["N", 0.5057, 0.3371, 0.0142], ["N", 0.6646, 0.6645, 0.0159], ["N", 0.8374, 0.0005, 0.014], ["N", 0.6703, 0.1629, 0.0146], ["N", 0.8325, 0.4945, 0.0142], ["N", 1.0, 0.8308, 0.0119], ["N", 0.0015, 0.3335, 0.0129], ["Ga", 0.1662, 0.6663, 0.0565], ["Ga", 0.3343, 0.0004, 0.0554], ["Ga", 0.1669, 0.1664, 0.0561], ["Ga", 0.3331, 0.4997, 0.057], ["Ga", 0.5001, 0.8336, 0.0558], ["Ga", 0.501, 0.3343, 0.0564], ["Ga", 0.6656, 0.6662, 0.0573], ["Ga", 0.8346, 0.0008, 0.056], ["Ga", 0.6675, 0.1658, 0.0564], ["Ga", 0.8331, 0.4985, 0.0568], ["Ga", 0.0007, 0.8344, 0.0556], ["Ga", 0.9998, 0.3329, 0.0558], ["N", 0.0, 0.5, 0.0702], ["N", 0.1667, 0.8333, 0.0702], ["N", 0.0, 0.0, 0.0702], ["N", 0.1667, 0.3333, 0.0702], ["N", 0.3333, 0.6667, 0.0702], ["N", 0.3333, 0.1667, 0.0702], ["N", 0.5, 0.5, 0.0702], ["N", 0.6667, 0.8333, 0.0702], ["N", 0.5, 0.0, 0.0702], ["N", 0.6667, 0.3333, 0.0702], ["N", 0.8333, 0.6667, 0.0702], ["N", 0.8333, 0.1667, 0.0702], ["Ga", 0.0, 0.5, 0.1127], ["Ga", 0.1667, 0.8333, 0.1127], ["Ga", 0.0, 0.0, 0.1127], ["Ga", 0.1667, 0.3333, 0.1127], ["Ga", 0.3333, 0.6667, 0.1127], ["Ga", 0.3333, 0.1667, 0.1127], ["Ga", 0.5, 0.5, 0.1127], ["Ga", 0.6667, 0.8333, 0.1127], ["Ga", 0.5, 0.0, 0.1127], ["Ga", 0.6667, 0.3333, 0.1127], ["Ga", 0.8333, 0.6667, 0.1127], ["Ga", 0.8333, 0.1667, 0.1127], ["N", 0.1667, 0.6667, 0.1266], ["N", 0.3333, 1.0, 0.1266], ["N", 0.1667, 0.1667, 0.1266], ["N", 0.3333, 0.5, 0.1266], ["N", 0.5, 0.8333, 0.1266], ["N", 0.5, 0.3333, 0.1266], ["N", 0.6667, 0.6667, 0.1266], ["N", 0.8333, 1.0, 0.1266], ["N", 0.6667, 0.1667, 0.1266], ["N", 0.8333, 0.5, 0.1266], ["N", 0.0, 0.8333, 0.1266], ["N", 1.0, 0.3333, 0.1266], ["Ga", 0.1667, 0.6667, 0.169], ["Ga", 0.3333, 1.0, 0.169], ["Ga", 0.1667, 0.1667, 0.169], ["Ga", 0.3333, 0.5, 0.169], ["Ga", 0.5, 0.8333, 0.169], ["Ga", 0.5, 0.3333, 0.169], ["Ga", 0.6667, 0.6667, 0.169], ["Ga", 0.8333, 1.0, 0.169], ["Ga", 0.6667, 0.1667, 0.169], ["Ga", 0.8333, 0.5, 0.169], ["Ga", 0.0, 0.8333, 0.169], ["Ga", 1.0, 0.3333, 0.169], ["N", 0.0, 0.5, 0.1829], ["N", 0.1667, 0.8333, 0.1829], ["N", 0.0, 0.0, 0.1829], ["N", 0.1667, 0.3333, 0.1829], ["N", 0.3333, 0.6667, 0.1829], ["N", 0.3333, 0.1667, 0.1829], ["N", 0.5, 0.5, 0.1829], ["N", 0.6667, 0.8333, 0.1829], ["N", 0.5, 0.0, 0.1829], ["N", 0.6667, 0.3333, 0.1829], ["N", 0.8333, 0.6667, 0.1829], ["N", 0.8333, 0.1667, 0.1829], ["Ga", 0.0, 0.5, 0.2253], ["Ga", 0.1667, 0.8333, 0.2253], ["Ga", 0.0, 0.0, 0.2253], ["Ga", 0.1667, 0.3333, 0.2253], ["Ga", 0.3333, 0.6667, 0.2253], ["Ga", 0.3333, 0.1667, 0.2253], ["Ga", 0.5, 0.5, 0.2253], ["Ga", 0.6667, 0.8333, 0.2253], ["Ga", 0.5, 0.0, 0.2253], ["Ga", 0.6667, 0.3333, 0.2253], ["Ga", 0.8333, 0.6667, 0.2253], ["Ga", 0.8333, 0.1667, 0.2253], ["N", 0.1667, 0.6667, 0.2392], ["N", 0.3333, 1.0, 0.2392], ["N", 0.1667, 0.1667, 0.2392], ["N", 0.3333, 0.5, 0.2392], ["N", 0.5, 0.8333, 0.2392], ["N", 0.5, 0.3333, 0.2392], ["N", 0.6667, 0.6667, 0.2392], ["N", 0.8333, 1.0, 0.2392], ["N", 0.6667, 0.1667, 0.2392], ["N", 0.8333, 0.5, 0.2392], ["N", 0.0, 0.8333, 0.2392], ["N", 1.0, 0.3333, 0.2392], ["H", 0.3333, 1.0, 0.2614], ["H", 0.1667, 0.1667, 0.2614], ["H", 0.3333, 0.5, 0.2614], ["H", 0.5, 0.8333, 0.2614], ["H", 0.6667, 0.6667, 0.2614], ["H", 0.6667, 0.1667, 0.2614], ["H", 0.8333, 0.5, 0.2614], ["H", 0.0, 0.8333, 0.2614], ["H", 1.0, 0.3333, 0.2614], ["O", 0.4057, 0.9231, 0.6909], ["O", 0.7306, 0.8772, 0.6481], ["N", 0.6894, 0.1473, 0.9056], ["O", 0.4487, 0.896, 0.8938], ["O", 0.1395, 0.9171, 0.7718], ["Sn", 0.6407, 0.2774, 0.8816], ["O", 0.2423, 0.6659, 0.8585], ["Si", 0.3721, 0.9859, 0.8926], ["O", 0.4663, 0.3821, 0.7134], ["O", 0.8449, 0.0307, 0.6963], ["O", 0.0077, 0.6571, 0.792], ["O", 0.0745, 0.2646, 0.9034], ["Si", 0.5945, 0.8486, 0.7547], ["Si", 0.398, 0.2073, 0.9295], ["N", 0.8418, 0.1637, 0.957], ["O", 0.3675, 0.0499, 0.924], ["O", 0.9374, 0.2548, 0.8454], ["Si", 0.848, 0.0233, 0.6614], ["O", 0.7245, 0.1365, 0.8072], ["O", 0.1736, 0.1776, 0.7007], ["O", 0.159, 0.4887, 0.7451], ["O", 0.7679, 0.6044, 0.8375], ["Si", 0.1157, 0.5599, 0.6713], ["O", 0.709, 0.8151, 0.9631], ["O", 0.6794, 0.1295, 0.6961], ["O", 0.6105, 0.8649, 0.7907], ["N", 0.4279, 0.1223, 0.8684], ["O", 0.5528, 0.3293, 0.9172], ["O", 0.3646, 0.1355, 0.739], ["O", 0.8143, 0.4573, 0.8972], ["Si", 0.0124, 0.807, 0.791], ["Si", 0.1696, 0.1593, 0.6652], ["Si", 0.6859, 0.4485, 0.8234], ["O", 0.6729, 0.7696, 0.7438], ["Si", 0.3115, 0.6004, 0.7607], ["O", 0.2673, 0.362, 0.8093], ["O", 0.4907, 0.1892, 0.6874], ["Si", 0.0051, 0.4121, 0.7286], ["O", 0.0657, 0.0951, 0.8606], ["O", 0.9477, 0.903, 0.7305], ["Sn", 0.2507, 0.1101, 0.8524], ["O", 0.2113, 0.8793, 0.8807], ["Si", 0.1499, 0.7089, 0.8776], ["O", 0.3857, 0.2287, 0.9631], ["Si", 0.9162, 0.7236, 0.8497], ["O", 0.3207, 0.4829, 0.912], ["Si", 0.242, 0.8539, 0.6813], ["O", 0.5188, 0.3966, 0.8281], ["O", 0.1777, 0.2042, 0.7596], ["Sn", 0.3773, 0.7127, 0.8277], ["Si", 0.4888, 0.2511, 0.7187], ["O", 0.8254, 0.6436, 0.6473], ["Si", 0.6526, 0.6619, 0.9503], ["O", 0.0091, 0.0409, 0.6523], ["Si", 0.781, 0.1047, 0.7168], ["O", 0.0354, 0.0286, 0.959], ["O", 0.4633, 0.514, 0.6482], ["Si", 0.7783, 0.4781, 0.7265], ["O", 0.3036, 0.4856, 0.6969], ["O", 0.2774, 0.2187, 0.9112], ["O", 0.9334, 0.396, 0.8007], ["O", 0.6438, 0.327, 0.7337], ["Si", 0.3926, 0.431, 0.8327], ["O", 0.0006, 0.6514, 0.8627], ["O", 0.8597, 0.1606, 0.6468], ["O", 0.1829, 0.8009, 0.9601], ["Si", 0.148, 0.6568, 0.9453], ["Si", 0.7639, 0.8013, 0.8951], ["N", 0.4849, 0.5505, 0.9604], ["Si", 0.9021, 0.4998, 0.7813], ["O", 0.0162, 0.1312, 0.8068], ["O", 0.1622, 0.6914, 0.6925], ["O", 0.7176, 0.672, 0.9184], ["O", 0.5212, 0.9098, 0.8369], ["O", 0.9828, 0.5283, 0.6484], ["Si", 0.6899, 0.1445, 0.9433], ["O", 0.2787, 0.1323, 0.648], ["O", 0.4551, 0.5942, 0.8366], ["Sn", 0.1565, 0.0138, 0.7333], ["O", 0.3831, 0.5047, 0.7598], ["Si", 0.8329, 0.2825, 0.8243], ["O", 0.8205, 0.4939, 0.6931], ["O", 0.1978, 0.3572, 0.9613], ["O", 0.7408, 0.4593, 0.7905], ["O", 0.3094, 0.3434, 0.8637], ["Sn", 0.967, 0.1199, 0.933], ["Si", 0.8198, 0.7723, 0.7462], ["Sn", 0.2956, 0.3623, 0.7284], ["O", 0.912, 0.2417, 0.7319], ["O", 0.0182, 0.8434, 0.8264], ["O", 0.8281, 0.962, 0.908], ["O", 0.0354, 0.4299, 0.694], ["Si", 0.3224, 0.4988, 0.947], ["O", 0.6785, 0.0054, 0.7425], ["Si", 0.8216, 0.5055, 0.6588], ["O", 0.2724, 0.6369, 0.7926], ["Sn", 0.7834, 0.4722, 0.9368], ["O", 0.2735, 0.6198, 0.9573], ["N", 0.2438, 0.5709, 0.6485], ["Sn", 0.647, 0.9668, 0.8806], ["Si", 0.5322, 0.073, 0.679], ["O", 0.1674, 0.9287, 0.6968], ["O", 0.5553, 0.0217, 0.9598], ["O", 0.7472, 0.5897, 0.9651], ["Si", 0.1777, 0.2047, 0.795], ["O", 0.6999, 0.297, 0.9602], ["N", 0.9137, 0.4795, 0.7452], ["Si", 0.6685, 0.9768, 0.817], ["O", 0.8618, 0.7826, 0.7807], ["O", 0.1949, 0.3126, 0.651], ["Si", 0.9544, 0.115, 0.8399], ["O", 0.7766, 0.6167, 0.7357], ["O", 0.1383, 0.6498, 0.9108], ["Si", 0.2393, 0.3292, 0.8966], ["O", 0.2558, 0.1284, 0.8106], ["O", 0.5477, 0.0551, 0.6455], ["O", 0.22, 0.8412, 0.6468], ["N", 0.7274, 0.3366, 0.8414], ["O", 0.4272, 0.7557, 0.7481], ["O", 0.6147, 0.7742, 0.8839], ["N", 0.7806, 0.9856, 0.8439], ["Si", 0.3179, 0.4799, 0.6625], ["O", 0.8829, 0.7994, 0.8759], ["O", 0.9912, 0.5337, 0.9583], ["O", 0.7062, 0.3608, 0.6455]]}, "definitions": "The barrier for holes is the channel's valence edge less the insulator's, and that for electrons is the insulator's conduction edge less the channel's. By our own rule, the glass's valence edge passes over one filled level for every 20 anions, which in oxides usually puts it 0.2 to 0.7 eV under the highest, and with nitrogen can put it further. Its conduction edge passes over up to as many empty levels that are spread over fewer than ten atoms.", "run_times": ["r²SCAN and HSE06 on the channel's crystal (4 atoms): 11 s on 16 vCPUs (Intel Xeon).", "melt, quench and vibrations of the glass with PET-MAD, 6 runs (116 atoms): 1,977 to 2,697 s each on 4 vCPUs (AMD EPYC).", "r²SCAN relaxation of the glass in the DFT code, 6 runs (116 atoms): 397 to 1,104 s each on 16 vCPUs (Intel Xeon).", "levels of the glass in the DFT code, once with HSE06 and twice with dielectric-dependent PBE0, 6 runs (116 atoms): 349 to 470 s each on 16 vCPUs (Intel Xeon).", "melt and quench of the insulator on the channel with PET-MAD, 10 runs (293 atoms): 1,261 to 1,704 s each on 16 vCPUs (AMD EPYC).", "r²SCAN relaxation of the stack in the DFT code, 10 runs (383 atoms): 493 to 1,482 s each on 16 vCPUs (Intel Xeon)."]}